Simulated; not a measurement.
{"formula": "Ba4Sr2Ca3", "space_group": "P-1", "property": "Bader charges", "method": {"name": "r²SCAN, with Bader's analysis of the density", "program": "our DFT code", "known_error": "In our tests on over 100 crystals, our DFT code's and VASP's mean charges of an element differed by 0.01 e in the median, and by about 0.3 e at most, in perchlorates, where our DFT code's match a calculation with all the electrons."}, "notes": ["Sites are numbered by element in the order of the structure's list, and are given only where an element's atoms differ by 0.05 e or more.", "A Bader charge is not an oxidation state: in a salt it's usually smaller, and in an alloy it also counts how the atoms share the space.", "Our own script averages the atoms' charges, and gives any maximum of the density on a bond between two like atoms of a non-metal or metalloid to those atoms."], "caution": "Some of these results are doubtful; see the notes after them.", "values": {"mean_charges_e": null}, "structure": {"cell": {"a": 10.166, "b": 10.174, "c": 11.108, "alpha": 115.39, "beta": 94.28, "gamma": 101}, "sites": [["Ba", "2i", 0.0171, 0.4003, 0.1362], ["Ba", "2i", 0.128, 0.8462, 0.4702], ["Ba", "2i", 0.3096, 0.9249, 0.8618], ["Ba", "2i", 0.4293, 0.3775, 0.2012], ["Sr", "2i", 0.2469, 0.3029, 0.8077], ["Sr", "2i", 0.4587, 0.1846, 0.4709], ["Ca", "2i", 0.0953, 0.0328, 0.195], ["Ca", "2i", 0.1964, 0.4703, 0.5215], ["Ca", "2i", 0.3543, 0.75, 0.1448]], "relaxed_in": "r²SCAN", "starting_structure": "a calculated one from the Alexandria database"}, "ground_state": {"method": "r²SCAN", "program": "our DFT code", "energy_above_hull_meV_per_atom": 0, "magnetic_order": "ferromagnetic", "kind_of_order_is_decided_in_this_method": false}, "notes_on_the_results": {"notes": ["A run for this analysis departs from the ground state's: a moment differs by 0.15 μB. So one of the two isn't converged, or they are in different states. For that reason its figures, which follow, don't count as the crystal's values.", "Bader charges, in e, as each element's mean: Ba +0.44, Sr +0.29 and Ca −0.78.", "Where an element's atoms differ, their charges by site are: Ba1 +0.48, Ba2 +0.43, Ba3 +0.41, Ba4 +0.45, Sr1 +0.13, Sr2 +0.45, Ca1 −0.65, Ca2 −0.79 and Ca3 −0.90.", "The atoms' regions have mean volumes, in Å³, of: Ba 50.5, Sr 49.0 and Ca 67.2.", "The remaining notes are on the crystal's structure and ground state.", "The crystal's relaxation began in space group C2/c with 18 atoms in the primitive cell, and didn't keep that symmetry.", "The magnetic order is undecided, since a rougher run with opposed spins, which are slight within the atomic spheres, ended near or below parallel spins and wasn't followed up. DFT often gives a metal weak moments that the real one lacks, so this one's may not be real."]}, "run_times": {"this_property": ["Our DFT code, r²SCAN single point with Bader charges (18 atoms, 96 k-points, spin-polarised): 41 min on 16 vCPUs (Intel Xeon).", "Our DFT code, r²SCAN single point with Bader charges (18 atoms, 96 k-points, spin-polarised): 22 min on 32 vCPUs (Intel Xeon).", "Together these used 23 vCPU-hours."]}}